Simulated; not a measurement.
{"formula": "VAuGa", "space_group": "P2_1/m", "property": "magnetocrystalline anisotropy and orbital moments", "method": {"name": "r²SCAN with spin–orbit coupling, in the projected form, by second variation, summed by tetrahedra", "program": "dft", "known_error": "On 20 ferromagnetic metals in our tests, given their measured structures and orders, it had the measured easy direction for 16 and the anisotropy constant within a factor of two for 10, but another order can reverse its sign. r²SCAN has no unique form for spins that can tilt. On 60 random magnets with small cells, in the DFT code but with smearing, older PAW data and coarser k-meshes, the spin–orbit part in its multicollinear form, which we trust less, differed from the projected form's by a median of 21%, and had the other sign for 6. In the projected form, second variation came within 10% of self-consistent runs for 56 of the 58 of those that had both."}, "notes": ["With so heavy an element, second variation can be a third off a self-consistent result.", "The anisotropy is for 0 K, and includes the dipolar energy. We haven't tested the orbital moments against measurements.", "The remaining notes are on the crystal's structure and ground state.", "r²SCAN's large moments on V made several metals' volumes over 5% too large in our tests."], "caution": "The crystal's structure or ground state is in some doubt; see the notes after the results.", "structure": {"cell": {"a": 2.88, "b": 4.363, "c": 7.514, "beta": 96.64}, "sites": [["V", "2e", 0.1222, 0.25, 0.0912], ["Au", "2e", 0.7137, 0.25, 0.4124], ["Ga", "2e", 0.4022, 0.25, 0.7841]], "relaxed_in": "r²SCAN", "starting_structure": "a calculated one from the Alexandria database"}, "values": {"anisotropy_constant_MJ_per_m3": 0.49, "anisotropy_energy_meV_per_magnetic_atom": 0.14, "easy_axis": "[1 0 −0.41]", "hard_axis": "b", "direction_is_clear_of_the_k_point_error": true, "orbital_moments_μB": {"spins along [1 0 −0.41]": {"V": -0.012, "Ga": -0.002}, "spins along [1 0 0.37]": {"V": -0.008, "Ga": 0.0}}}, "ground_state": {"method": "r²SCAN", "program": "dft", "energy_above_hull_meV_per_atom": 3, "magnetic_order": "antiferromagnetic"}, "notes_on_the_results": {"notes": ["In the calculated order, spins are opposed in all of the V–V pairs at 2.63 Å and in all at 2.88 Å. The real crystal's pattern can be another.", "Spin–orbit coupling is added to the collinear state by second variation. In r²SCAN the spin moments within atomic spheres are V ±1.59 μB.", "The easiest direction is [1 0 −0.41]. Spins along [1 0 0.37] cost 0.144 meV per magnetic atom more, and along b, the hardest, 0.157. The barrier between the first two is K = 0.49 MJ/m³, to within about 0.02 from the k-points and how they are summed.", "In meV per magnetic atom, the energy along [1 0 0.37] less that along [1 0 −0.41] is made of +0.135 from spin–orbit coupling in second variation with smearing, +0.001 from removing the smearing and +0.008 from the dipolar fields between the atoms (without a sample's shape). Half the change in each element's spin–orbit energy is V +0.023, Au +0.140, Ga −0.004. That splits what two elements cause together equally between them, and would add up to the first part if second order were exact.", "Orbital moments are means over a site's atoms, projected on orthogonalised (Löwdin) atomic orbitals, in second variation, and positive where parallel to the atom's spin.", "The dipolar part is summed over the spin density of the run without spin–orbit coupling. It leaves out each atom's field on itself, taking an atom to be all the points that lie nearest to it.", "In its projected form, r²SCAN sees the spin density only along the direction that is being tested, so a tilt of the spins away from that direction has no exchange field.", "The finest k-mesh has 5,400 points. The directions' energies are summed on it by tetrahedra, which have no smearing but converge more slowly with the k-mesh. The density, the spin and orbital moments and the elements' shares have a Gaussian smearing of 0.1 eV. The PAW data and the cutoff, of 462 eV, are the defaults of the DFT code.", "The remaining notes are on the crystal's structure and ground state.", "Only some starts reach its moments, and DFT often gives such a metal moments that the real one lacks, so this one's may not be real."]}, "run_times": {"this_property": ["r²SCAN single point (12 atoms, 200 k-points, spin-polarised): 11 s on 8 vCPUs (Intel Xeon).", "NumPy and SciPy, dipolar sum over the spin density: 2 s on 8 vCPUs (Intel Xeon).", "r²SCAN single point with force-theorem magnetic anisotropy, continued from the converged state, 2 runs (12 atoms, 200 k-points, spin-polarised): 4.1 min (1,600-point k-mesh for the non-self-consistent bands) and 10 min (5,400-point k-mesh for the non-self-consistent bands) on 8 vCPUs (Intel Xeon).", "Together these used 1.9 vCPU-hours."]}}